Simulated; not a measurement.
{"material": "Y on AlSb(001)", "family": "semiconductors under one contact", "design": {"semiconductor": "AlSb", "face": "(001)", "contact": "Y"}, "name": "Y on AlSb(001)", "semiconductor": "AlSb", "semiconductor_face": "(001)", "contact": "Y", "contact_structure": "hcp", "contact_space_group": "P6_3/mmc", "spin": "none, so any magnetic order is left out", "terminating_element": null, "segregated_element": null, "method": "Periodic cells of alternating semiconductor and contact, each with two interfaces and its own orientation of the contact, which takes the strain. The learned potential PET-MAD chose each cell's endings and arrangement. Our DFT code then relaxed all but the semiconductor's middle in r²SCAN (PAW, 480 eV). A barrier joins r²SCAN's Fermi level to the bulk's HSE06 band edges through the electrostatic potential in that middle, with spin–orbit coupling in the valence edge. It and the interface energy are means of the cell's two interfaces. The interface energy is against the bulk semiconductor and the strained contact, whose strain energy is the learned potential's, at the chemical potentials given, which are in the middle of any range that is left free, and against the pure element for any added atoms. That with no reservoir has each cell at the potentials that favour it least, of those that the two crystals allow. A relaxation has settled once its forces are under 0.12 eV/Å and the next step promises under 0.03 eV, or once they are under 0.35 eV/Å and two steps have gained under 0.03 eV.", "check_against_measurements": {"summary": "The calculated electron barriers were compared with 84 published values, for cleanly laid metals and a few silicides on 16 semiconductors, and their difference between two semiconductors under one contact was 0.42 eV off (root mean square), or 0.38 eV without two partly finished cases. Diamond, SiC, GaN and ZnO were then set aside, as their barriers had been 0.6 to 1.2 eV off in separate checks of changing the contact, and on the other eleven it was 0.30 eV off, against 0.58 eV for predicting none, with barriers that were 0.16 eV too low on average, and nearly 0.4 eV on ZnS, ZnTe and CdTe. The difference between two contacts on one III–V crystal was worse than predicting none, and so was that between two nitrides or other such compounds on Si or Ge. On Ge, counting a later comparison, six of the seven contacts that were calculated under 0.35 eV measure 0.49 to 0.60. The ordered alloys, InAs, GaSb, AlSb, AlP, BP, BAs, BeTe, CdSe, the polar faces of CdS, compound contacts on any of these but Si and Ge, hole barriers, interface energies and the effect of changing the face are unchecked.", "properties": {"electron barrier": {"bar": "missed, with an error in a change of 0.42 eV, against a bar of 0.40 and 1.50 for predicting no change, once two partly finished cases are counted", "least_change_taken_as_resolved": "0.45 eV"}}, "failed": {"a barrier's change between two contacts on one III–V crystal": "an error in a change of 0.22 eV, against a bar of 0.40 and 0.17 for predicting no change", "a barrier's change between two nitrides or other such compounds on Si or Ge": "an error in a change of 0.36 eV, against a bar of 0.40 and 0.26 for predicting no change"}}, "notes": ["every interface is clean and at 0 K; the search lets the outer 3 to 4 Å of each crystal mix, which for a reactive metal can take up most or all of the contact, as that may be only 11 Å thick", "the search is short and can miss the lowest arrangement, and the barriers have no image lowering or band bending", "the k-mesh is shifted to leave out the zone's centre, so states at a band's very edge aren't sampled; a negative barrier means that the Fermi level lies in the band, and its size is rough", "VASP supplied the band edges' small steps from the k-mesh to the true extrema, and the spin–orbit shift"], "caution": "Some of these results are doubtful; see the notes after them.", "electron_barrier_eV": 0.57, "hole_barrier_eV": 1.01, "hse06_band_gap_eV": 1.57, "interface_energy_J_per_m2": null, "interface_energy_with_no_reservoir_J_per_m2": null, "values_are": "means over the cells", "cells_without_a_result": 0, "barrier_standard_error_eV": 0.14, "barrier_standard_error_is": "from the difference between a cell's two interfaces", "chemical_potentials_against_the_elements_eV": {"Al": -0.27, "Sb": -0.27, "Y": 0.0}, "cells": [{"contact_face": "(0001)", "contact_strains_percent": [0.7, -3.1], "area_angstrom2": 57.3, "formula": "Al24Sb28Y24", "electron_barrier_eV": 0.57, "hole_barrier_eV": 1.01, "interface_energy_J_per_m2": null, "rough_electron_barriers_at_the_semiconductors_upper_and_lower_faces_from_the_field_in_its_middle_eV": [0.71, 0.42], "k_mesh": [4, 4, 1], "largest_force_eV_per_angstrom": 0.078, "relaxation_settled": true, "thickest_mixed_layer_angstrom": 8.1, "contact_atoms": 24, "contact_atoms_over_3.6_angstrom_from_the_semiconductors": 1, "structure_from_the_learned_potential": {"lattice_angstrom": [[4.37, 4.37, 0.0], [-8.74, 4.37, 0.0], [0.833, -3.578, 38.626]], "species": ["Sb", "Y", "Y", "Y", "Y", "Y", "Sb", "Sb", "Al", "Y", "Y", "Y", "Al", "Al", "Y", "Sb", "Sb", "Sb", "Al", "Al", "Al", "Sb", "Sb", "Sb", "Al", "Al", "Al", "Sb", "Sb", "Sb", "Al", "Al", "Al", "Sb", "Sb", "Sb", "Al", "Al", "Al", "Sb", "Sb", "Sb", "Al", "Al", "Al", "Sb", "Sb", "Sb", "Al", "Al", "Al", "Sb", "Sb", "Sb", "Al", "Al", "Al", "Y", "Y", "Y", "Sb", "Y", "Y", "Sb", "Sb", "Sb", "Y", "Y", "Y", "Y", "Y", "Y", "Y", "Y", "Y", "Y"], "cartesian_positions_angstrom": [[0.399, 2.238, -18.754], [-2.073, 6.535, -16.345], [-5.645, 5.758, -16.977], [0.294, 4.056, -16.089], [-2.881, 2.873, -16.396], [-0.215, 0.382, -16.126], [-4.303, 6.651, -14.113], [-4.412, 2.102, -13.803], [0.01, 2.23, -13.629], [-6.465, 4.483, -13.391], [-2.246, 4.377, -13.24], [2.246, 4.382, -13.182], [1.29, 2.137, -11.255], [-1.202, 2.267, -11.19], [-4.324, 2.207, -10.731], [-6.566, 4.232, -10.17], [-2.26, 4.566, -10.111], [2.206, 4.34, -10.0], [-8.669, 4.343, -8.528], [-0.064, 4.269, -8.499], [-4.456, 4.472, -8.475], [-4.372, 6.589, -6.928], [0.004, 2.132, -6.96], [-4.37, 2.189, -7.01], [-2.185, 2.185, -5.408], [-2.185, 6.555, -5.408], [2.185, 2.185, -5.408], [-2.185, 4.37, -3.863], [-6.555, 4.37, -3.863], [2.185, 4.37, -3.863], [-8.74, 4.37, -2.318], [0.0, 4.37, -2.318], [-4.37, 4.37, -2.318], [0.0, 2.185, -0.772], [-4.37, 2.185, -0.772], [-4.37, 6.555, -0.772], [-2.185, 6.555, 0.772], [-6.555, 6.555, 0.772], [-2.185, 2.185, 0.772], [-6.555, 4.37, 2.318], [2.185, 4.37, 2.318], [-2.185, 4.37, 2.318], [0.0, 4.37, 3.863], [-4.37, 4.37, 3.863], [0.0, 0.0, 3.863], [-4.37, 2.185, 5.408], [-4.37, 6.555, 5.408], [0.0, 2.185, 5.408], [-6.546, 6.547, 6.942], [-2.205, 2.146, 6.917], [-2.187, 6.676, 6.976], [-2.161, 4.369, 8.389], [2.433, 4.322, 8.567], [-6.359, 4.5, 8.618], [0.093, 3.628, 9.771], [0.325, 1.083, 10.315], [-3.904, 5.124, 10.434], [-2.819, 2.149, 10.557], [-6.489, 3.572, 11.541], [-5.629, 7.46, 11.603], [-1.074, 5.162, 11.715], [0.071, 2.515, 12.969], [-3.374, 4.201, 13.309], [1.868, 5.426, 13.533], [-6.154, 5.323, 14.112], [-3.814, 7.342, 14.145], [-0.914, 6.094, 14.829], [2.125, 3.538, 15.936], [-1.664, 2.778, 16.34], [-3.979, 5.396, 16.568], [-7.551, 4.488, 16.826], [-5.87, 5.802, 19.528], [-4.87, 2.458, 18.095], [0.559, 3.91, 19.19], [-0.956, 0.969, 19.36], [-2.59, 4.26, 19.531]]}, "structure_relaxed_in_r2scan": {"lattice_angstrom": [[4.37, 4.37, 0.0], [-8.74, 4.37, 0.0], [0.53, -3.698, 38.581]], "species": ["Sb", "Y", "Y", "Y", "Y", "Y", "Sb", "Sb", "Al", "Y", "Y", "Y", "Al", "Al", "Y", "Sb", "Sb", "Sb", "Al", "Al", "Al", "Sb", "Sb", "Sb", "Al", "Al", "Al", "Sb", "Sb", "Sb", "Al", "Al", "Al", "Sb", "Sb", "Sb", "Al", "Al", "Al", "Sb", "Sb", "Sb", "Al", "Al", "Al", "Sb", "Sb", "Sb", "Al", "Al", "Al", "Sb", "Sb", "Sb", "Al", "Al", "Al", "Y", "Y", "Y", "Sb", "Y", "Y", "Sb", "Sb", "Sb", "Y", "Y", "Y", "Y", "Y", "Y", "Y", "Y", "Y", "Y"], "cartesian_positions_angstrom": [[0.736, 2.246, -18.812], [-2.07, 6.544, -16.262], [-5.6, 5.927, -16.801], [0.188, 3.958, -16.098], [-3.186, 3.04, -16.452], [-0.201, 0.515, -16.105], [-4.271, 6.724, -14.018], [-4.443, 2.113, -13.761], [0.051, 2.26, -13.551], [-6.426, 4.538, -13.392], [-2.25, 4.341, -13.246], [2.241, 4.421, -13.175], [1.32, 2.158, -11.223], [-1.173, 2.289, -11.148], [-4.332, 2.215, -10.7], [-6.55, 4.253, -10.164], [-2.255, 4.554, -10.1], [2.179, 4.37, -9.969], [-8.657, 4.378, -8.551], [-0.1, 4.259, -8.48], [-4.448, 4.45, -8.45], [-4.375, 6.604, -6.938], [0.004, 2.129, -6.934], [-4.373, 2.174, -6.984], [-2.185, 2.185, -5.408], [-2.185, 6.555, -5.408], [2.185, 2.185, -5.408], [-2.185, 4.37, -3.863], [-6.555, 4.37, -3.863], [2.185, 4.37, -3.863], [-8.74, 4.37, -2.318], [0.0, 4.37, -2.318], [-4.37, 4.37, -2.318], [0.0, 2.185, -0.772], [-4.37, 2.185, -0.772], [-4.37, 6.555, -0.772], [-2.185, 6.555, 0.772], [-6.555, 6.555, 0.772], [-2.185, 2.185, 0.772], [-6.555, 4.37, 2.318], [2.185, 4.37, 2.318], [-2.185, 4.37, 2.318], [0.0, 4.37, 3.863], [-4.37, 4.37, 3.863], [0.0, 0.0, 3.863], [-4.37, 2.185, 5.408], [-4.37, 6.555, 5.408], [0.0, 2.185, 5.408], [-6.538, 6.544, 6.962], [-2.204, 2.182, 6.929], [-2.193, 6.68, 6.97], [-2.096, 4.4, 8.415], [2.448, 4.357, 8.53], [-6.366, 4.481, 8.592], [0.169, 3.596, 9.857], [0.326, 1.047, 10.246], [-3.804, 5.165, 10.462], [-2.779, 2.147, 10.542], [-6.417, 3.597, 11.512], [-5.587, 7.473, 11.61], [-1.072, 5.166, 11.753], [0.101, 2.494, 12.878], [-3.343, 4.154, 13.354], [1.892, 5.441, 13.51], [-6.109, 5.322, 14.12], [-3.692, 7.267, 14.208], [-0.832, 5.903, 14.99], [2.173, 3.542, 15.83], [-1.722, 2.661, 16.309], [-3.95, 5.42, 16.734], [-7.466, 4.51, 16.894], [-5.936, 5.76, 19.673], [-4.762, 2.414, 18.22], [0.504, 3.623, 18.786], [-1.076, 0.764, 19.391], [-2.538, 4.248, 19.596]]}}], "notes_on_the_results": {"why_null": "Values of interface_energy_J_per_m2 and interface_energy_with_no_reservoir_J_per_m2 that aren't known to be sound are left out.", "notes": ["in cell 1 the two interfaces together are rich in the semiconductor's anions, as the search could choose among a face's endings and add atoms; a real contact with fewer to draw on could have another barrier", "in its cell the two crystals have mixed, so the interface isn't abrupt: the barrier there is that of the mixed layer found, and not of the contact's own crystal and face, and the interface energy includes the heat of that reaction, as far as this thin cell and short search let it go", "the search could add or remove atoms at the chemical potentials given, as if from a reservoir"]}, "run_times": ["structure search with the learned potential PET-MAD (76 atoms): 334 s on 16 vCPUs (Intel Xeon).", "r²SCAN relaxation in our DFT code (76 atoms): 223 s on 16 vCPUs (Intel Xeon).", "r²SCAN single point in our DFT code (76 atoms): 467 s on 16 vCPUs (Intel Xeon)."]}